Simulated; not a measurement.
{"formula": "Cs2HfBr4Cl2", "space_group": "C2/m", "property": "band gap", "method": {"name": "HSE06, without phonons or spin–orbit coupling, but for the values that name the coupling", "program": "dft"}, "notes": ["HSE06's band edges were sought on its k-mesh, at points where the ground state's bands lie at or near their edges, and where its own levels pointed to a narrower gap. So a place that symmetry doesn't fix is usually taken from those bands, and is only rough.", "The change that spin–orbit coupling makes to the gap is from HSE06 made self-consistent with it.", "Coordinates of k are in the reciprocal axes of the conventional cell."], "structure": {"cell": {"a": 12.824, "b": 7.514, "c": 6.15, "beta": 88.76}, "sites": [["Cs", "4i", 0.3317, 0, 0.2614], ["Hf", "2a", 0, 0, 0], ["Br", "8j", 0.0846, 0.2478, 0.2371], ["Cl", "4i", 0.1566, 0, 0.7663]], "relaxed_in": "r²SCAN+rVV10", "starting_structure": "a calculated one from the Alexandria database"}, "values": {"band_gap_eV": 4.51, "gap_type": "indirect, but nearly direct", "valence_top_at": "near k = (0.8, 0, 0.3)", "conduction_bottom_at": "zone-boundary point k = (1, 0, 0.5)", "least_direct_gap_eV": 4.53, "least_direct_gap_at": "near k = (0.88, 0, −0.35)", "band_gap_with_spin_orbit_eV": 4.46, "least_direct_gap_with_spin_orbit_eV": 4.49}, "ground_state": {"method": "r²SCAN+rVV10", "program": "dft", "energy_above_hull_meV_per_atom": 18, "band_gap_eV": 3.71, "band_gap_with_spin_orbit_eV": 3.66, "magnetic_order": "none"}, "notes_on_the_results": {"notes": ["At their nearest, the two edges' k-points lie 0.23 Å⁻¹ apart."], "on_the_method": {"known_error": "In our tests on ten ionic halides to which it gave 4 to 6 eV, HSE06 was 1.1 to 2.6 eV narrower than the measured band gap."}}, "run_times": {"this_property": ["HSE06 single point with band energies, 2 runs (9 atoms): 11 s (18 k-points, bands at 4 k-points) and 14 s (3×3×3 k-mesh, bands at 8 k-points) on 16 vCPUs (Intel Xeon).", "HSE06+SOC single point with band energies (9 atoms, 18 k-points, bands at 4 k-points): 56 s on 16 vCPUs (Intel Xeon).", "Together these used 22 vCPU-minutes."]}}